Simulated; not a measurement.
{"formula": "CsB3S5", "space_group": "P2_12_12_1", "property": "Bader charges", "method": {"name": "r²SCAN, with Bader's analysis of the density", "program": "our DFT code", "known_error": "In our tests on over 100 crystals, our DFT code's and VASP's mean charges of an element differed by 0.01 e in the median, and by about 0.3 e at most, in perchlorates, where our DFT code's match a calculation with all the electrons."}, "notes": ["Sites are numbered by element in the order of the structure's list, and are given only where an element's atoms differ by 0.05 e or more.", "A Bader charge is not an oxidation state: in a salt it's usually smaller, and in an alloy it also counts how the atoms share the space.", "Our own script averages the atoms' charges, and gives any maximum of the density on a bond between two like atoms of a non-metal or metalloid to those atoms.", "The remaining notes are on the crystal's structure and ground state.", "The gap in r²SCAN is typically 20 to 30% too narrow, by our tests."], "caution": "The crystal's structure or ground state is in some doubt; see the notes after the results.", "values": {"mean_charges_e": {"Cs": 0.87, "B": 1.71, "S": -1.2}, "charges_of_unlike_sites_e": {"B1": 1.76, "B2": 1.62, "B3": 1.76}, "mean_basin_volumes_Å3": {"Cs": 40.5, "B": 4.2, "S": 31.0}}, "structure": {"cell": {"a": 7.467, "b": 10.659, "c": 10.883}, "sites": [["Cs", "4a", 0.1872, 0.1396, 0.4057], ["B", "4a", 0.0711, 0.2369, 0.7902], ["B", "4a", 0.1934, 0.503, 0.7519], ["B", "4a", 0.1526, 0.3981, 0.0019], ["S", "4a", 0.0483, 0.0764, 0.7331], ["S", "4a", -0.0076, 0.2831, 0.9414], ["S", "4a", 0.1851, 0.3375, 0.6833], ["S", "4a", 0.1371, 0.3929, 0.1686], ["S", "4a", 0.2063, 0.4987, 0.416]], "relaxed_in": "r²SCAN", "starting_structure": "a calculated one from the Open Quantum Materials Database"}, "ground_state": {"method": "r²SCAN", "program": "our DFT code", "energy_above_hull_meV_per_atom": 10, "magnetic_order": "none"}, "notes_on_the_results": {"notes": ["The basins leave out 4% of the cell, where the density is under 0.001 electrons per bohr³.", "The remaining notes are on the crystal's structure and ground state.", "The crystal's relaxation moved far from the starting structure.", "The crystal lies 10 meV per atom above another structure of this formula, one built by analogy with a form of CsB₃O₅, in space group P2_12_12_1 too but with its atoms arranged differently."]}, "run_times": {"this_property": ["Our DFT code, r²SCAN single point with Bader charges (36 atoms, 54 k-points): 25 s on 16 vCPUs (AMD EPYC)."]}}